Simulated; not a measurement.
{"formula": "Sr3WO6", "space_group": "R-3", "property": "point defect", "of": {"defect": "F on O's site", "site": ["O", "18f", 0.0259, 0.1764, 0.4071]}, "method": {"name": "HSE06 supercell at one k-point, with the atoms held where r²SCAN left them after a search in PBEsol, and corrected for its size", "program": "VASP 6.6.1, with our DFT code for the band gap and the permittivities, and pydefect 0.10.1 for the correction"}, "notes": ["Only the nearest neighbours are listed, so longer bonds may be left out.", "In such a compound of W, HSE06's gap may be too wide as well as too narrow, and the levels' depths err with it.", "The remaining notes are on the crystal's structure and ground state.", "In a wide-gap oxide of Ti, V, Nb, Ta, Mo or W, the gap in r²SCAN is typically 0 to 15% below the measured edge of absorption, by our tests."], "caution": "Some of these results are doubtful; see the notes after them.", "structure": {"cell": {"a": 9.828, "c": 11.479}, "sites": [["Sr", "18f", 0.0403, 0.2696, 0.2061], ["W", "3a", 0, 0, 0], ["W", "3b", 0, 0, 0.5], ["O", "18f", 0.0256, 0.1707, 0.9013], ["O", "18f", 0.0259, 0.1764, 0.4071]], "relaxed_in": "r²SCAN", "starting_structure": "a calculated one from the Alexandria database"}, "values": {"host_band_gap_eV": 4.73, "stable_charges": [1, 0], "further_charges_may_be_stable": true, "transition_levels": [{"charges": "+1/0", "above_valence_band_eV": 4.02, "below_conduction_band_eV": 0.71}]}, "ground_state": {"method": "r²SCAN", "program": "our DFT code", "energy_above_hull_meV_per_atom": 22, "magnetic_order": "none"}, "notes_on_the_results": {"notes": ["Charges from +1 to −1 were calculated, in a supercell of 60 atoms whose images lie 9.8 Å apart. There, at one mean-value k-point, away from Γ, VASP relaxed ten defect structures with PBEsol, and then, with r²SCAN, the best at each charge that the defect held. A relaxation stops, often at its first step in the second functional, once it is predicted to gain under 4 meV more in the first or 8 meV in the second, and that gain is counted. One that runs out of steps may have up to 50 meV left. The size correction (after Kumagai and Oba) uses a static permittivity of 11.9 to 13.5 by axis. Of two sites it is on the one that is lowest at a charge of +1, by 0.22 eV in PBEsol. Its other charges were started only there, and on another site its levels may differ.", "VASP then ran HSE06 on two of the defect's structures and on the perfect cell, with the atoms held. Those are the states that were stable in r²SCAN or might become so, and the hybrid hasn't tested any other charge. The valence-band top is the perfect cell's highest level, moved by r²SCAN's step from its k-point to the true top, and the gap of 4.7 eV is HSE06's by our DFT code. These values leave out spin–orbit coupling, which narrows the ground state's gap by 0.06 eV.", "As the Fermi level rises through the gap, the defect's charge goes from +1 to 0. (+1/0) lies 4.02 eV above the valence-band top and 0.71 eV below the conduction-band bottom. No negative state was found to be stable in the gap (but no starting structure put a second electron into the first one's distortion).", "Counting from the valence-band top, the study from r²SCAN's energies, in the same gap, has (+1/0) at 3.59 eV. That study's energy at a charge of 0 isn't plain r²SCAN's, whose self-interaction tends to spread a carrier. The trapped electron's energy is taken from its orbital, as calculated in the same structure without that carrier.", "At a charge of +1, it has 1 W at 2.32 Å, 3 Sr at 2.46 to 2.63 Å and 2 O at 2.71 Å, where O had 1 W at 1.94 Å, 3 Sr at 2.46 to 2.59 Å and 2 O at 2.68 Å. At a charge of 0, with one unpaired electron and 82% of the atoms' spin on one W, it has 1 W at 2.33 Å, 3 Sr at 2.43 to 2.55 Å and 2 O at 2.73 to 2.82 Å, where O had 1 W at 1.94 Å, 3 Sr at 2.46 to 2.59 Å and 2 O at 2.68 Å.", "With self-interaction taken out, the study in r²SCAN traps an electron 1.14 eV from the conduction-band bottom, at a charge of 0. Methods can differ by half an eV or more on such a carrier, even on one structure.", "At a charge of −1 the extra electrons spread widely from each of the search's usual starting structures that settled in PBEsol, whose conduction band lies too low. So three distorted starting structures were relaxed again at a k-point where that band lies 0.14 eV higher. None gave a settled structure with those electrons localised in the gap. A DX centre isn't ruled out.", "The remaining notes are on the crystal's structure and ground state.", "The crystal lies 22 meV per atom above another structure of this formula, one from the Materials Project in space group P1."], "on_the_method": {"known_error": "Twenty donors' levels were 0.13 eV from measured ones on average, but the eight deeper than 0.1 eV were 0.3 off and the worst 1.2."}}, "run_times": {"this_property": ["Our DFT code, r²SCAN single point (20 atoms, 32 k-points): 9 s on 4 vCPUs (Intel Xeon).", "Our DFT code, HSE06 single point with band energies (20 atoms, 3×3×3 k-mesh, bands at 1 k-point): 35 s on 16 vCPUs (AMD EPYC).", "Our DFT code, r²SCAN single point with band energies (20 atoms, 54 k-points, bands at 4 k-points): 16 s on 4 vCPUs (Intel Xeon).", "Our DFT code, r²SCAN DFPT Γ-point phonons, permittivity and Born charges with their ground state (20 atoms, 32 k-points, further k-points of its own for the field's response): 34 s on 16 vCPUs (AMD EPYC).", "pydefect, finite-size charge corrections, 13 runs: 1 to 3 s each on 4 vCPUs, summing to 26 s.", "Its runs, timed or not, include those on the perfect crystal, and the semilocal search for the defect's structures."]}}